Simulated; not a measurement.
{"formula": "CuNi6S8", "space_group": "R-3", "property": "magnetocrystalline anisotropy and orbital moments", "method": {"name": "r²SCAN with spin–orbit coupling, in the projected form, by second variation, summed by tetrahedra, without the spins' canting", "program": "dft", "known_error": "On 20 ferromagnetic metals in our tests, given their measured structures and orders, it had the measured easy direction for 16 and the anisotropy constant within a factor of two for 10, but another order can reverse its sign. r²SCAN has no unique form for spins that can tilt. On 60 random magnets with small cells, in the DFT code but with smearing, older PAW data and coarser k-meshes, the spin–orbit part in its multicollinear form, which we trust less, differed from the projected form's by a median of 21%, and had the other sign for 6."}, "notes": ["The anisotropy is for 0 K, and includes the dipolar energy. We haven't tested the orbital moments against measurements.", "An element's sites are numbered as they come in the structure.", "The remaining notes are on the crystal's structure and ground state.", "Without a U, r²SCAN can turn an insulating sulfide or selenide with moments into a metal, as r²SCAN did GaV₄S₈ in our tests, though most such metals had no gap in HSE06 either."], "caution": "The crystal's structure or ground state is in some doubt; see the notes after the results.", "structure": {"cell": {"a": 9.161, "c": 9.783}, "sites": [["Cu", "3a", 0, 0, 0], ["Ni", "18f", 0.0209, 0.1886, 0.3767], ["S", "6c", 0, 0, 0.2217], ["S", "18f", 0.0404, 0.4104, 0.2526]], "relaxed_in": "r²SCAN", "starting_structure": "a calculated one from the Alexandria database"}, "values": {"anisotropy_constant_MJ_per_m3": 0.045, "anisotropy_energy_meV_per_magnetic_atom": 0.011, "easy_axis": "c", "direction_is_clear_of_the_k_point_error": true, "spin_magnetisation_T": 0.12, "orbital_moments_μB": {"spins along c": {"Ni": 0.017}, "spins along a": {"Ni": 0.018}}}, "ground_state": {"method": "r²SCAN", "program": "dft", "energy_above_hull_meV_per_atom": 108, "magnetic_order": "ferromagnetic"}, "notes_on_the_results": {"notes": ["Spin–orbit coupling is added to the collinear state by second variation. In r²SCAN the spin moments within atomic spheres are Ni 0.32, S1 0.05, S2 0.04 μB.", "The easy axis is c. Spins at right angles to it, along a, cost 0.0112 meV per magnetic atom more, so K = 0.045 MJ/m³, to within about 0.013 from the k-points and how they are summed.", "In meV per magnetic atom, the energy along a less that along c is made of +0.0050 from spin–orbit coupling in second variation with smearing, +0.0063 from removing the smearing and −0.0001 from the dipolar fields between the atoms (without a sample's shape). Half the change in each element's spin–orbit energy is Cu −0.0041, Ni +0.0062, S +0.0032. That splits what two elements cause together equally between them, and would add up to the first part if second order were exact. The shares leave out what removing the smearing adds, so they are at best a rough guide to which element causes the anisotropy.", "Orbital moments are means over a site's atoms, projected on orthogonalised (Löwdin) atomic orbitals, in second variation, and positive where parallel to the atom's spin.", "The anisotropy field 2|K|/M would be 0.95 T and the hardness 1.98, but no field, magnetic hardness or energy product is given as a value where μ₀M is under 0.2 T.", "The dipolar part is summed over the spin density of the run without spin–orbit coupling. It leaves out each atom's field on itself, taking an atom to be all the points that lie nearest to it. With touching spheres as the atoms, it would be −0.0002 meV per magnetic atom, in place of −0.0001.", "In its projected form, r²SCAN sees the spin density only along the direction that is being tested, so a tilt of the spins away from that direction has no exchange field. Symmetry lets the spins cant when they lie along some of these directions. The projected form leaves out the energy of that canting, which can exceed the whole anisotropy, and reverse its sign.", "The finest k-mesh has 1,280 points. The directions' energies are summed on it by tetrahedra, which have no smearing but converge more slowly with the k-mesh. The density, the spin and orbital moments and the elements' shares have a Gaussian smearing of 0.1 eV. The PAW data and the cutoff, of 528 eV, are the defaults of the DFT code.", "The remaining notes are on the crystal's structure and ground state.", "DFT often gives a metal weak moments that the real one lacks, so this one's may not be real."]}, "run_times": {"this_property": ["r²SCAN single point (15 atoms, 160 k-points, spin-polarised): 38 s on 4 vCPUs (Intel Xeon).", "NumPy and SciPy, dipolar sum over the spin density: 9 s on 4 vCPUs (Intel Xeon).", "r²SCAN single point with force-theorem magnetic anisotropy, continued from the converged state (15 atoms, 160 k-points, 1,280-point k-mesh for the non-self-consistent bands, spin-polarised): 5.8 min on 4 vCPUs (Intel Xeon).", "Together these used 26 vCPU-minutes."]}}